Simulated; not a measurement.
{"formula": "Ti2InC", "space_group": "P6_3/mmc", "property": "optical response and colour of a metal", "method": {"name": "r²SCAN", "program": "dft", "known_error": "In our tests on 21 metals, its reflectance near 633 nm missed the measured one by 4 percentage points in the median, but by 19 to 28 in copper, TiN and AuAl₂, and in an earlier test by 38 in VN."}, "notes": ["The spectrum is that of independent particles, without local fields or spin–orbit coupling. The free electrons' damping isn't calculated, but taken as 0.1 eV. The transitions between bands are smeared by 0.1 eV, and their lifetimes, which would smooth peaks and dips, are left out.", "A reflectance is a flat surface's at normal incidence, and the colour is that of its mirror reflection in daylight. They and ε are means over polarisations. The film is free-standing and has that mean ε, and the sunlight is AM1.5G. The sphere is far smaller than the wavelength, and a value for a range is a mean over photon energy.", "The lowest plasmon is taken as the first energy at which ε₁ rises through zero with an ε₂ under 2, or under 5 if that zero is sharp. The strongest peak of energy loss can lie far higher. Over 8 eV ε₁ often grazes zero, so the plasmon can be many eV wide, and another zero could have counted. Its energy hasn't been tested against measurement."], "structure": {"cell": {"a": 3.132, "c": 14.139}, "sites": [["Ti", "4f", "1/3", "2/3", 0.5785], ["In", "2c", "1/3", "2/3", 0.25], ["C", "2a", 0, 0, 0]], "relaxed_in": "r²SCAN", "starting_structure": "a calculated one from the Materials Project"}, "values": {"unscreened_plasma_energy_of_free_electrons_eV": 3.62, "least_unscreened_plasma_energy_over_polarisations_eV": 1.83, "polarisation_of_plasmon_and_onset": "across c", "lowest_plasmon_eV": 15.04, "interband_onset_eV": null, "reflectance_percent": {"450 nm": 46, "550 nm": 52, "633 nm": 52, "650 nm": 52}, "permittivity_at_633_nm": {"ε1": 6.8, "ε2": 23}, "interband_ε2": {"0.5 eV": 24, "0.75 eV": 32, "1 eV": 25, "1.25 eV": 18, "1.5 eV": 21, "2 eV": 23, "3 eV": 13, "5 eV": 11}, "colour_CIELAB": {"L*": 77, "a*": -1, "b*": 5, "C*": 5}, "sunlight_absorbed_by_an_opaque_piece_percent": 48, "daylight_through_a_10_nm_film_percent": 22, "width_of_hyperbolic_range_eV": 0.0, "absorption_of_a_small_sphere_in_water_um2_per_um3": {"400 to 700 nm": 14, "700 to 1350 nm": 5.0}, "mean_interband_ε2_from_800_to_2500_nm": 24}, "ground_state": {"method": "r²SCAN", "program": "dft", "energy_above_hull_meV_per_atom": 0, "magnetic_order": "none"}, "notes_on_the_results": {"notes": ["The free electrons' plasma energy is 3.62 eV (4.2 across c and 1.8 along c). The plasmon is given for light polarised across c, where the crystal conducts best. That polarisation's ε₁ first rises through zero at 0.69 eV, but with an ε₂ of 38 that is too damped to count as a plasmon. The lowest zero that is sharp, or has little loss, is the plasmon at 15.04 eV.", "Up to 8 eV, the mean ε₂ of the transitions between bands has local peaks of 34 at 0.8 eV, 23 at 2.0 eV, 15 at 3.7 eV and 12 at 6.3 eV. For light polarised across c, the ε₂ of the transitions between bands is already over 1 at 0.3 eV, the lowest energy that is looked at, so no onset is given. A clear window, in which it stays under 1 just above the plasmon, is looked for only where the plasmon lies under 5 eV.", "At 633 nm, depending on the polarisation, it reflects 54% across c and 48% along c, a contrast of 6 points.", "The absorption of a small sphere of it in water has no strong, clear peak between 0.5 and 5 eV, but rises to 49 μm² per μm³ by 5 eV. The sphere's plasmon needs ε₁ near −3.5 and a small ε₂.", "From 3.95 eV to 4.81 eV, ε₁ is negative for one polarisation and positive for another, and that is the widest of several such stretches. But to count as hyperbolic it has to be larger in size than ε₂ in both, and no such range is 0.05 eV wide. Within that stretch it comes nearest at 4.50 eV, where ε is −3.6 + 12i across c and 5.9 + 20i along c."]}, "run_times": {"this_property": ["r²SCAN single point with independent-particle optics (8 atoms, 588 k-points, 58 empty bands): 4.4 min on 4 vCPUs (AMD EPYC)."]}}